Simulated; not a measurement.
{"formula": "MgCr2O4", "space_group": "Fd-3m", "property": "relaxed structure and ground state", "method": {"name": "B3LYP", "program": "dft", "in_general": "The crystal is relaxed with density functional theory in a plane-wave PAW code, using B3LYP, a hybrid functional that was fitted to molecules, with a fifth of exact exchange, with spin. DFT starts from a learned potential's guess (PET-MAD or PET-OMat) where that lies near the starting structure, and from the starting structure too where the guess goes far. A few collinear magnetic orders are tried wherever a moment survives, and the relaxation keeps the starting symmetry unless such an order lowers it. All this is at 0 K, for perfectly ordered crystals, without zero-point energy, spin–orbit coupling, a Hubbard U or long-range dispersion forces. Here r²SCAN relaxes each crystal first and searches its magnetic orders. B3LYP then relaxes it again on a coarser k-mesh, and its energy is corrected to the usual mesh by the change that r²SCAN shows between the two. In HSE06, where we tested it, that leaves an error of about 2 meV per atom in an insulator, and up to 20 in a metal. Where both functionals give a crystal no moments and a gap of over 0.15 eV, and r²SCAN shows that the coarser mesh displaces its structure, that is corrected in the same way."}, "structure": {"origin_choice": 2, "cell": {"a": 8.386}, "sites": [["Mg", "8a", 0.125, 0.125, 0.125], ["Cr", "16d", 0.5, 0.5, 0.5], ["O", "32e", 0.2612, 0.2612, 0.2612]], "relaxed_in": "B3LYP", "starting_structure": "a measured one from the Crystallography Open Database", "before_relaxation": {"space_group": "Fd-3m", "origin_choice": 2, "cell": {"a": 8.327}, "sites": [["Mg", "8a", 0.125, 0.125, 0.125], ["Cr", "16d", 0.5, 0.5, 0.5], ["O", "32e", 0.2589, 0.2589, 0.2589]]}}, "values": {"volume_Å3_per_atom": 10.53, "density_g_per_cm3": 4.33, "formation_energy_eV_per_atom": -2.72, "band_gap_eV": 4.86, "least_direct_gap_eV": 4.86, "magnetic_order": "antiferromagnetic", "net_spin_moment_μB_per_formula_unit": 0.0, "largest_atomic_spin_moment_μB": 2.46}, "measured": ["Measured at an unlisted temperature: a = 8.329 Å (Tarantino et al., IUCrJ, 2016; COD 1543900). The relaxed volume is 2.1% larger. In the measured cell, the relaxed fractional coordinates put every atom within 0.01 Å of its measured place.", "The calculation began from the structure of COD 1533115 (Ehrenberg et al., Powder Diffraction 17, 230, 2002)."], "notes_on_the_results": {"notes": ["Relaxed MgCr₂O₄: space group Fd-3m, 14 atoms in the primitive cell, 10.53 Å³ per atom, 4.33 g/cm³", "Neighbours: Mg has 4 O at 1.98 Å [MgO₄ tetrahedron]. Cr has 6 O at 2.01 Å [CrO₆ octahedron, angles 85 to 95°]. O has 1 Mg at 1.98 Å and 3 Cr at 2.01 Å. The shortest Cr–Cr distance is 2.96 Å, Mg–Cr 3.48 Å and Mg–Mg 3.63 Å.", "Formation energy: −2.720 eV per atom, from hcp Mg (space group P6_3/mmc), antiferromagnetic bcc Cr (space group Im-3m) and O₂ molecules.", "Magnetism: antiferromagnetic, with no net moment. Spins are opposed in 2/3 of the Cr–Cr pairs at 2.96 Å. The spins form (210) layers 0.9 Å apart, two up and two down. The moments within atomic spheres, whose radii are about 0.4 of each atom's shortest bond and so grow with it, are Cr ±2.46 μB. r²SCAN searched the magnetic orders from six collinear starts, and its best with opposed spins was then relaxed in B3LYP, as were parallel spins. In B3LYP it lies 33 meV per Cr below them. In r²SCAN itself, the best order with opposed spins lies 38 meV per Cr below parallel spins.", "This order strains the crystal by up to 0.3%, which is averaged out in the structure above.", "r²SCAN had relaxed the crystal to 10.33 Å³ per atom.", "Band gap (B3LYP): 4.86 eV, direct. That is in the zone of the magnetic cell, which is twice as large as the crystal's primitive cell and folds its bands. On this structure r²SCAN's gap is 2.76 eV, and direct."]}, "run_times": {"this_calculation": ["The learned potential PET-OMat, first guess at the structure, which DFT may not use (14 atoms): 10 s on 4 vCPUs (Intel Xeon).", "r²SCAN single point, 11 runs: from 3 s (14 atoms, 4×4×4 k-mesh, light settings) to 12 s (28 atoms, 32 k-points, spin-polarised) on 4 vCPUs (AMD EPYC), summing to 71 s.", "r²SCAN single point, 2 runs (28 atoms, 150 k-points, spin-polarised): 9 to 20 s each on 16 vCPUs (AMD EPYC).", "r²SCAN relaxation (14 atoms, 4×4×4 k-mesh, spin-polarised, 5 steps): 9 s on 4 vCPUs (AMD EPYC).", "r²SCAN relaxation (28 atoms, 36 k-points, spin-polarised, 5 steps): 12 s on 16 vCPUs (AMD EPYC).", "B3LYP single point, 3 runs (spin-polarised): from 27 s to 75 s (both of those: 28 atoms, 32 k-points) on 16 vCPUs, summing to 2.4 min.", "PBEsol+U single point, 2 runs (spin-polarised): 3 s (14 atoms, 16 k-points) and 6 s (28 atoms, 8 k-points) on 4 vCPUs (AMD EPYC).", "B3LYP single point, 2 runs (spin-polarised): 44 s (14 atoms, 4×4×4 k-mesh) and 2.8 min (28 atoms, 32 k-points) on 16 vCPUs.", "B3LYP relaxation, 2 runs (spin-polarised, 5 steps): 1.9 min (14 atoms, 4×4×4 k-mesh) and 3.6 min (28 atoms, 32 k-points) on 16 vCPUs (Intel Xeon).", "r²SCAN single point with band energies, 3 runs (28 atoms, 150 k-points, spin-polarised): from 12 s (bands at 12 k-points) to 23 s (bands at 65 k-points) on 16 vCPUs (AMD EPYC), summing to 49 s.", "Together these used 3.5 vCPU-hours."]}}